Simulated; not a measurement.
{"formula": "K2AgYBr6", "space_group": "P2_1/c", "property": "band gap", "method": {"name": "HSE06, without phonons or spin–orbit coupling, but for the values that name the coupling", "program": "dft"}, "notes": ["Coordinates of k are in the reciprocal axes of the conventional cell."], "values": {"band_gap_eV": 4.55, "gap_type": "indirect", "valence_top_at": "zone-boundary point k = (0, 0.5, 0.5)", "conduction_bottom_at": "zone-boundary point k = (0.5, 0.5, −0.5)", "least_direct_gap_eV": 4.75, "least_direct_gap_at": "Γ", "band_gap_with_spin_orbit_eV": 4.49}, "structure": {"cell": {"a": 7.346, "b": 7.932, "c": 12.826, "beta": 123.54}, "sites": [["K", "4e", 0.2121, 0.09, 0.7477], ["Ag", "2a", 0, 0, 0], ["Y", "2d", 0.5, 0, 0.5], ["Br", "4e", 0.1358, 0.1861, 0.4481], ["Br", "4e", 0.2701, 0.6975, 0.4488], ["Br", "4e", 0.3602, 0.0232, 0.2498]], "relaxed_in": "r²SCAN+rVV10", "starting_structure": "a calculated one from the Alexandria database"}, "ground_state": {"method": "r²SCAN+rVV10", "program": "dft", "energy_above_hull_meV_per_atom": 17, "band_gap_eV": 3.65, "magnetic_order": "none"}, "notes_on_the_results": {"notes": ["The gap with spin–orbit coupling is HSE06's, less the 0.06 eV that the coupling takes from the gap in r²SCAN on this structure."], "on_the_method": {"known_error": "In our tests on ten ionic halides to which it gave 4 to 6 eV, HSE06 was 1.1 to 2.6 eV narrower than the measured band gap."}}, "run_times": {"this_property": ["HSE06 single point with band energies (20 atoms, 12 k-points, bands at 7 k-points): 40 s on 16 vCPUs (Intel Xeon).", "r²SCAN single point (20 atoms, 18 k-points): 13 s on 4 vCPUs (Intel Xeon).", "r²SCAN single point (20 atoms, 72 k-points): 19 s on 16 vCPUs (Intel Xeon).", "r²SCAN single point with band energies, 2 runs (20 atoms, 18 k-points): 20 s (bands at 54 k-points) and 22 s (bands at 45 k-points) on 16 vCPUs (Intel Xeon).", "r²SCAN+SOC single point with band energies (20 atoms, 18 k-points, with a search for the band edges over many further k-points): 37 s on 16 vCPUs (Intel Xeon).", "Together these used 38 vCPU-minutes.", "Of these, the runs added for a study of the band edges with spin–orbit coupling (methods run: r²SCAN, r²SCAN+SOC) used 27 vCPU-minutes.", "A calculation may also rest on runs that weren't added for it."]}}